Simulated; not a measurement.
{"formula": "La2MnFeSi4", "space_group": "Amm2", "property": "magnetic ground state among collinear orders", "method": {"name": "r²SCAN", "program": "dft", "known_error": "On metals of V to Ni other than oxides and halides in our tests, it told rightly whether a magnet has a net moment or is an antiferromagnet in 82 of 96, made strong magnets' net moments 14% too large on average, and gave moments to 13 of 22 that have no magnetic order. Its competing phases and elements may have used any of our builds. Put on one zero, their energies agreed within 0.13 meV per atom in nine of ten, but about one magnetic run in fifty ended in another state."}, "notes": ["The moments are spins alone, and a site's is that within a sphere whose radius is about 0.4 of its atom's shortest bond.", "A label such as La1 counts that element's sites, in the structure's order.", "r²SCAN puts the magnetic metals Cr, Fe and Co too low in energy beside many of their compounds, so one that has been made can seem unstable, most of all where that element is among its competing phases.", "Plain r²SCAN's moments in the antiferromagnetic metals that we tested were about right where the measured ones are large, but 1 to 2 μB too high where those are about 2 μB or less. Plain r²SCAN also gives moments, small or large, to many metals that have no magnetic order."], "caution": "Some of these results are doubtful; see the notes after them.", "values": {"magnetic_order": "antiferromagnetic", "kind_of_order_is_decided_in_this_method": false, "net_moment_μB_per_formula_unit": 0.0, "site_moments_μB": {"La1": [0.06, -0.06], "Mn": [3.34, -3.34], "Fe": [2.15, -2.15], "Si2": [0.03, -0.03]}, "list_of_orders": [{"order": "spins opposed in none of the Fe–Mn pairs at 2.94 Å, none of the Fe–Fe pairs at 4.09 Å and all of the Fe–Mn pairs at 9.03 Å (2.6 μB on Fe)", "energy_meV_per_magnetic_atom": -2.4}, {"order": "parallel spins (2.6 μB on Fe)", "energy_meV_per_magnetic_atom": 0}, {"order": "the ground state's order (spins opposed in all of the Fe–Mn pairs at 2.94 Å, none of the Fe–Fe pairs at 4.09 Å and none of the Fe–Mn pairs at 9.03 Å)", "energy_meV_per_magnetic_atom": 19.2}, {"order": "Fe opposed to Mn (spins opposed in all of the Fe–Mn pairs at 2.94 Å, none of the Fe–Fe pairs at 4.09 Å and all of the Fe–Mn pairs at 9.03 Å)", "energy_meV_per_magnetic_atom": 20}]}, "structure": {"cell": {"a": 4.128, "b": 4.26, "c": 17.346}, "sites": [["La", "2a", 0, 0, 0], ["La", "2b", 0.5, 0, 0.2055], ["Mn", "2a", 0, 0, 0.3522], ["Fe", "2b", 0.5, 0, 0.8529], ["Si", "2a", 0, 0, 0.6376], ["Si", "2a", 0, 0, 0.7828], ["Si", "2b", 0.5, 0, 0.4241], ["Si", "2b", 0.5, 0, 0.5675]], "relaxed_in": "r²SCAN", "starting_structure": "a calculated one from the Open Quantum Materials Database"}, "ground_state": {"method": "r²SCAN", "program": "dft", "energy_above_hull_meV_per_atom": 15}, "notes_on_the_results": {"notes": ["By their coarse meshes of k-points, the list's energies can be several meV off.", "The magnetic order is undecided, since the lowest states are too close to rank with confidence. One of them has a net moment of 5.7 μB per formula unit, and the values are for another. Spins are opposed in all of the Fe–Mn pairs at 2.97 Å and in none of the Fe–Fe pairs at 4.13 Å. The spins form alternating (010) layers, 2.1 Å apart.", "This is the lowest state found from 11 collinear starts. The list's distances and energies, per Mn or Fe atom, are from rougher runs with fewer k-points, on the structure relaxed from parallel spins. With the two compared states relaxed and with the full k-points, this state lies 2.7 meV per Mn or Fe atom below parallel spins. The order that is lowest in the list ends 3.0 meV per Mn or Fe atom above this one. The list leaves out further states, from +27 up.", "This order ends lower than in the list, after a relaxation that strains the crystal by up to 1.8% and shifts atoms by up to 0.06 Å."]}}